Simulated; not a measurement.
{"formula": "BaCuMg2Se4", "space_group": "Cmcm", "property": "orbital make-up of the electronic states", "method": {"name": "r²SCAN, with Löwdin's projections of the states", "program": "our DFT code", "known_error": "In our tests on 61 crystals, our DFT code and VASP agreed within 0.05 eV on a centre and 1 point on a share nine times in ten, but another choice of orbitals often changes a share by 10 to 60% of itself, and typically moves a centre by 0.1 eV, or by 0.3 for an early metal's d and 0.7 for a metal's p."}, "notes": ["Our DFT code projects the states on free atoms' orbitals, made orthogonal by Löwdin's method, and our own script averages over energy, so counts and shares are approximate.", "A shell's centre is the mean energy of the middle 80% of its filled states, over all its element's atoms, and its marks are the means around their 10% and 90% points. Its count includes its share of the bonds, so a formally empty shell has one too.", "Energies are from the Fermi level, and states are counted down to −12 eV, or −17 for Ba 5p and Se 4p. A shell may have gaps between its marks, so its centre is a mean and needn't be a level. Weight in a distant band can pull a mark far out, and the centre too.", "Densities of states are of both spins, and are converged to about 5%, except beside narrow peaks and in dips. Those at the Fermi level are averaged over about 0.1 eV, so beside a steep edge they take in its tail.", "The rest of the states lies in shells that aren't named, such as most elements' outer s, or in no orbital, as between the atoms. Most metals' empty p shells aren't projected on, so their neighbours' counts and shares take in part of that weight.", "The empty d shell of Ba is projected on for the shares, and not for the counts.", "The d shell of Ba is wide enough to take in part of the neighbours' states, so its weight at the Fermi level can be too high.", "These states are calculated without spin–orbit coupling, which would split Ba 5p and Se 4p."], "values": {"filled_shells": {"Ba 5p": {"electrons_per_atom": 6.0, "centre_eV": -12.57, "lower_mark_eV": -13.5, "upper_mark_eV": -11.8}, "Cu 3d": {"electrons_per_atom": 9.6, "centre_eV": -2.29, "lower_mark_eV": -3.6, "upper_mark_eV": -0.6}, "Se 4p": {"electrons_per_atom": 5.2, "centre_eV": -2.16, "lower_mark_eV": -4.2, "upper_mark_eV": -0.5}}, "states_at_the_fermi_level_per_eV_per_atom": 0.5, "mean_states_per_eV_per_atom_in_ranges_from_the_fermi_level": {"−1.5 to 0 eV": 0.93, "−0.3 to 0 eV": 0.56, "0 to 0.3 eV": 0.36, "0 to 1.5 eV": 0.083}, "shares_at_the_fermi_level_percent": {"Se 4p": 70, "Cu 3d": 24, "Ba 5d": 3, "the rest": 3}, "states_at_the_fermi_level_per_eV_per_atom_of_its_element": {"Ba 5d": 0.12, "Cu 3d": 0.95, "Se 4p": 0.7}}, "structure": {"cell": {"a": 4.005, "b": 13.734, "c": 13.76}, "sites": [["Ba", "4c", 0, 0.1187, 0.25], ["Cu", "4c", 0, 0.8415, 0.25], ["Mg", "8f", 0, 0.3755, 0.0544], ["Se", "4a", 0, 0, 0], ["Se", "4c", 0, 0.4351, 0.25], ["Se", "8f", 0, 0.2576, 0.6073]], "relaxed_in": "r²SCAN", "starting_structure": "a calculated one from the Alexandria database"}, "ground_state": {"method": "r²SCAN", "program": "our DFT code", "energy_above_hull_meV_per_atom": 100, "magnetic_order": "none"}, "notes_on_the_results": {"notes": ["Within 1.5 eV of the Fermi level the density of states, per eV and atom and averaged over about 0.1 eV, is highest (1.20) at −0.45 eV. Within 1.5 eV of the Fermi level it is lowest (0.000) at the upper end of that range."]}, "run_times": {"this_property": ["Our DFT code, r²SCAN single point with density of states, 2 runs (16 atoms, 243 k-points, 1,445-point k-mesh for the density of states): 72 s to 1.7 min each on 16 vCPUs.", "Of these, the runs added for the analysis of the shells (methods run: r²SCAN) used 19 vCPU-minutes.", "Of these, the runs added for the analysis of the Fermi level (methods run: r²SCAN) used 28 vCPU-minutes.", "A calculation may also rest on runs that weren't added for it."]}}